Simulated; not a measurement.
{"material": "amorphous C₆₇H₃₃ at 2.654 g/cm³", "nominal_atomic_percent": {"C": 67.0, "H": 33.0}, "how_its_cells_were_made": "Learned potentials (NEPs) cooled 6 melts of about 129 atoms (starting temperature 4000 K) at 8.8 to 140 K/ps, at the stated density. Of several coolings of each, the amorphous one of lowest energy was annealed by the learned potential PET-MAD. The amorphous ones were 6 from NEP89. VASP, in r²SCAN+rVV10 without spin, then relaxed each glass's atoms at 0 K. Springs hindered gas molecules from forming while it was hot. The density is an input. So fast a quench leaves far more dangling bonds than a real film has, and the composition may really crystallise or unmix.", "cell": "Number 3 of 6. One cell's values scatter about the glass's.", "atoms_in_the_cell": {"C": 86, "H": 42}, "structure": {"method": "A learned potential's quench, last relaxed in r²SCAN+rVV10 by our DFT code.", "cubic_cell_side_angstrom": 8.762, "positions_angstrom": {"C": [[5.01, 0.59, 7.74], [5.78, 8.47, 8.5], [4.53, 5.42, 8.57], [1.51, 2.57, 6.04], [0.25, 7.94, 2.75], [4.65, 6.38, 4.5], [3.29, 6.02, 6.49], [8.21, 6.91, 7.45], [2.56, 4.72, 6.85], [2.84, 5.34, 1.81], [2.17, 4.55, 8.27], [7.97, 3.02, 5.26], [5.16, 7.74, 0.84], [4.41, 1.53, 8.55], [1.77, 0.64, 7.74], [4.98, 3.66, 2.39], [8.34, 0.34, 2.07], [6.81, 5.92, 0.3], [4.63, 1.58, 1.11], [6.3, 3.63, 6.65], [2.1, 4.08, 2.14], [0.7, 4.92, 8.46], [2.17, 8.43, 6.57], [6.26, 3.38, 3.18], [4.66, 7.24, 3.37], [3.05, 7.34, 7.25], [5.31, 0.77, 6.38], [7.12, 8.59, 8.72], [7.43, 8.68, 5.44], [7.87, 1.42, 3.08], [7.2, 2.58, 0.98], [5.87, 6.57, 6.78], [1.43, 2.16, 7.56], [0.8, 8.72, 8.66], [3.44, 7.56, 2.51], [7.22, 8.58, 1.35], [2.32, 6.57, 2.59], [0.46, 1.0, 1.01], [2.62, 1.92, 5.32], [5.99, 6.65, 5.3], [1.99, 6.3, 4.09], [3.06, 5.54, 0.29], [1.66, 1.58, 1.76], [2.46, 3.05, 8.54], [3.69, 7.83, 1.03], [8.0, 4.36, 4.73], [3.76, 2.65, 7.95], [3.29, 5.98, 4.96], [0.67, 6.36, 8.05], [6.71, 1.08, 6.1], [8.28, 8.4, 7.91], [6.78, 4.71, 3.89], [2.51, 2.84, 1.34], [0.94, 7.84, 5.84], [0.31, 2.19, 5.29], [8.4, 2.07, 0.36], [5.43, 6.26, 0.68], [5.24, 4.52, 6.07], [7.05, 5.98, 7.55], [5.74, 2.57, 4.35], [0.12, 2.63, 8.02], [6.68, 2.47, 5.49], [6.86, 7.61, 4.49], [2.98, 0.44, 5.5], [4.72, 5.63, 7.02], [8.37, 8.03, 6.46], [7.55, 5.77, 3.08], [2.79, 7.04, 0.03], [7.42, 2.74, 2.44], [2.58, 1.91, 3.88], [1.33, 7.33, 0.34], [1.62, 4.08, 5.91], [4.46, 0.71, 5.34], [5.87, 7.89, 3.28], [3.99, 2.51, 1.98], [7.38, 4.51, 7.24], [8.51, 4.02, 7.75], [0.28, 1.71, 3.95], [4.83, 1.4, 4.13], [8.22, 7.0, 3.83], [5.73, 5.29, 4.81], [3.8, 1.76, 3.27], [0.84, 7.04, 4.75], [1.43, 1.77, 3.21], [1.05, 7.0, 1.84], [6.1, 8.17, 1.96]], "H": [[4.92, 4.44, 0.05], [1.02, 4.21, 2.16], [2.7, 0.67, 8.28], [5.25, 0.89, 1.65], [0.1, 4.39, 4.08], [6.91, 3.5, 0.51], [1.52, 5.33, 4.01], [8.2, 0.34, 4.84], [2.69, 8.69, 4.59], [5.27, 5.9, 1.7], [3.13, 8.52, 2.93], [8.24, 5.19, 2.49], [8.1, 5.2, 5.41], [6.91, 6.28, 2.39], [0.41, 4.81, 0.74], [7.02, 1.01, 3.59], [1.92, 4.17, 4.89], [4.01, 7.83, 7.23], [6.38, 1.92, 0.79], [4.45, 3.45, 7.99], [3.67, 2.4, 6.92], [4.95, 3.24, 4.65], [3.41, 0.08, 0.88], [1.35, 6.37, 7.21], [5.93, 3.0, 7.45], [3.5, 2.51, 5.52], [7.22, 1.25, 7.03], [3.82, 5.25, 2.22], [4.42, 3.89, 5.8], [2.39, 0.78, 1.73], [1.01, 8.43, 3.35], [4.44, 4.26, 3.12], [0.48, 6.09, 1.78], [7.53, 6.57, 0.78], [3.38, 4.06, 6.77], [8.27, 3.4, 2.52], [7.03, 4.95, 0.69], [2.35, 3.86, 3.17], [5.23, 4.24, 1.54], [5.72, 7.55, 7.19], [0.67, 4.55, 6.01], [3.34, 4.91, 4.76]]}}, "density": {"method": "It's an input.", "g_per_cm3": 2.65}, "pressure": {"method": "The static pressure at that density, in r²SCAN+rVV10 by our DFT code.", "known_error": "It was within 1.5 GPa of VASP's in 19 films. It depends on the quench, and isn't a prediction of a deposited film's stress.", "caution": "Some of these results are doubtful; see the notes after them.", "gpa": 22.7, "notes_on_the_results": {"caution": ["At this density the quenched network is strongly compressed, so the values below aren't those of a film that is free of stress."]}}, "thermal_conductivity": {"method": "Calculated by the harmonic theory of Allen and Feldman, in r²SCAN+rVV10 without spin, by our plane-wave PAW DFT code. That relaxed the cell's atoms again at its volume, to 0.003 eV/Å, and found its force constants by perturbation theory, at 500 eV and the k-point (¼, ¼, ¼). They were interpolated to 4×4×4 wavevectors, with the long-ranged forces of the Born charges. A mode's diffusivity sums its couplings to the others by the heat flux, and we gave that sum's delta function a Gaussian's standard deviation of 2.9 meV, which is four spacings of the lower half of the modes. The modes have Bose–Einstein statistics, and the structure is frozen at every temperature. Anharmonicity, the long free paths of sound waves, any electrons' heat and a film's interfaces are left out.", "known_error": "It failed its check, and can read far too low. For 17 films of silicon nitride, silicon and carbon at room temperature, it gave a median 0.7 of the measured value, and 0.4 to 1.0 for eight in ten. It told them apart no better than one constant does. Hydrogenated silicon came out at a third of the measured value, and a bulk diamond-like carbon at under a tenth. Three carbon films read 0.8 to 1.5 at room temperature, and 0.4 to 0.9 at 100 K.", "cautions": ["Some of these results are doubtful; see the notes after them."], "at_300_k_w_per_m_k": 1.8, "along_x_y_and_z_at_300_k_w_per_m_k": [1.94, 1.53, 1.92], "by_temperature_w_per_m_k": {"100 K": 0.422, "150 K": 0.794, "200 K": 1.17, "250 K": 1.51, "300 K": 1.8, "400 K": 2.24, "500 K": 2.55, "600 K": 2.76}, "notes_on_the_results": {"cautions": ["In this cell, halving or doubling the Gaussian changes the value at 300 K by 14%.", "In this cell, halving or doubling the Gaussian changes the value at 100 K by 43%."]}}, "dielectric_response": {"method": "Perturbation theory in r²SCAN+rVV10 by our DFT code, on a shifted 2×2×2 mesh, with the ions' part from the harmonic modes at Γ. One soft mode can dominate that part in a cell.", "known_error": "These weren't checked against measurements, and defect levels in a quenched cell's gap can inflate them. In 16 cells the electronic constant was a median 7% above that of a method in VASP, and the static one 11%. In this cell, the program warned that the k-points may be too few for this response.", "electronic_dielectric_constant": 8.36, "static_dielectric_constant": 9.51, "mean_born_charges_e": {"C": -0.02, "H": 0.04}}, "run_times": ["r²SCAN+rVV10 relaxation, perturbation theory with a field and Allen–Feldman sums in our DFT code (128 atoms): 445 s on 16 vCPUs (AMD EPYC)."]}